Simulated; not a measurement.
{"formula": "Cs2TlInCl6", "space_group": "Fm-3m", "property": "effective masses", "method": {"name": "r²SCAN+rVV10 without spin–orbit coupling or phonons, as the bare bands' conductivity masses, averaged over each edge's carriers at 300 K", "program": "The DFT code and BoltzTraP2 26.3.1", "known_error": "In our tests against HSE06 with spin–orbit coupling, r²SCAN's mean masses were 8% off for the electrons of 12 semiconductors and 13% off for the holes of nine, which were mostly too light."}, "notes": ["The distance to the next band is the least at one k-point, among the states within 0.1 eV of the edge.", "Spin–orbit coupling on its heavy atoms can change the masses markedly.", "The remaining notes are on the crystal's structure and ground state.", "Without spin–orbit coupling, the gap in r²SCAN+rVV10 of a halide of Tl or Pb is typically about 10% too narrow."], "structure": {"cell": {"a": 10.981}, "sites": [["Cs", "8c", 0.25, 0.25, 0.25], ["Tl", "4a", 0, 0, 0], ["In", "4b", 0.5, 0.5, 0.5], ["Cl", "24e", 0.271, 0, 0]], "relaxed_in": "r²SCAN+rVV10", "starting_structure": "a calculated one from the Materials Project"}, "values": {"electron_mass_mₑ": 0.39, "electron_density_of_states_mass_mₑ": 0.97, "effective_density_of_conduction_states_at_300_K_per_cm3": 2.4e+19, "conduction_bottom_at": "L", "distance_to_the_next_conduction_band_eV": 2.69, "hole_mass_mₑ": 0.72, "hole_density_of_states_mass_mₑ": 2.4, "effective_density_of_valence_states_at_300_K_per_cm3": 9.2e+19, "valence_top_at": "X", "distance_to_the_next_valence_band_eV": 1.22}, "ground_state": {"method": "r²SCAN+rVV10", "program": "dft", "energy_above_hull_meV_per_atom": 18, "magnetic_order": "none"}, "run_times": {"this_property": ["r²SCAN+rVV10 single point with band energies (10 atoms, 3×3×3 k-mesh, bands at 16 k-points): 6 s on 4 vCPUs (AMD EPYC).", "r²SCAN+rVV10 single point with band energies, 5 runs (10 atoms, 3×3×3 k-mesh): from 4 s (bands at 134 k-points) to 30 s (bands at 182 k-points) on 16 vCPUs, summing to 69 s.", "BoltzTraP2, band interpolation and Boltzmann transport (10 atoms, 2 bands, 381 irreducible k-points): 7 s on 4 vCPUs (Intel Xeon).", "Together these used 19 vCPU-minutes."]}}